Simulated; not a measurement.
{"formula": "SrAg2SiS4", "space_group": "I222", "property": "phonon spectrum", "method": {"name": "harmonic phonons by finite displacements in r²SCAN", "program": "The DFT code for the forces and phonopy 4.13 for the dynamical matrices, with our own scripts for the force constants, their interpolation and the sums", "known_error": "In our tests of r²SCAN on insulators without moments, the highest optical frequency at Γ, without any longitudinal shift, was typically 1.3% from the measured one (91 crystals) and the entropy at 298 K 1.2% (62), with nine in ten within about 6 and 4%, but one soft polar mode was 30% too low. Those tests had phonopy's usual interpolation, and not this one, which hasn't been tested against measurement. It's least sure for the softest sound waves, which it can make too stiff or too soft, and so for the displacements, above all in layers, chains or molecules."}, "notes": ["The force constants are from frozen waves at 5 distinct wavevectors, on a superlattice that is at least 12 Å across.", "The LO–TO splitting is from Born charges and ε∞ found by perturbation theory with r²SCAN.", "The optical frequencies at Γ are without the shift of the longitudinal modes.", "The sums over the modes are given whether or not the crystal survives to each temperature, and leave out anharmonicity and thermal expansion.", "An instability between the calculated wavevectors could be missed, as could a weak one to a uniform strain.", "The Debye temperature is that of a Debye spectrum with the same mean frequency, and can lie far from the usual one, which rests on the sound waves.", "Wavevectors q are in the reciprocal axes of the conventional cell.", "The remaining notes are on the crystal's structure and ground state.", "r²SCAN puts Cu's and Ag's filled d levels too high, so such a compound's gap is typically 0.6 to 1.1 eV too narrow, and can close."], "values": {"has_imaginary_modes": false, "highest_frequency_cm-1": 537, "optical_frequencies_at_gamma_cm-1": [46, 55, 57, 60, 70, 91, 104, 124, 133, 170, 183, 196, 233, 244, 261, 284, 293, 392, 494, 505, 512], "highest_longitudinal_frequency_at_gamma_cm-1": 537, "frequencies_at_zone_boundary_cm-1": {"q = (0, 0, 1)": [32, 43, 47, 56, 70, 72, 76, 95, 97, 113, 117, 146, 154, 181, 203, 214, 251, 279, 282, 283, 395, 517, 523, 525], "q = (0, 1/2, 1/2)": [34, 47, 54, 56, 61, 63, 73, 77, 98, 113, 124, 141, 158, 188, 204, 212, 256, 263, 282, 292, 395, 503, 514, 528], "q = (1/2, 0, 1/2)": [35, 45, 51, 54, 63, 64, 80, 91, 104, 110, 112, 132, 161, 175, 190, 233, 264, 266, 281, 281, 396, 503, 518, 525], "q = (1/2, 1/2, 0)": [38, 39, 45, 53, 60, 62, 79, 90, 102, 108, 124, 136, 144, 188, 191, 234, 263, 264, 278, 282, 395, 512, 513, 519]}, "dispersion_cm-1": {"(ζ, 0, 0)": {"ζ = 0": [0, 0, 0, 46, 55, 58, 60, 75, 91, 104, 133, 144, 170, 183, 198, 233, 244, 261, 293, 294, 392, 494, 512, 534], "ζ = 1/4*": [24, 26, 46, 50, 55, 59, 70, 80, 88, 104, 134, 139, 166, 176, 186, 237, 258, 260, 286, 292, 394, 499, 513, 530], "ζ = 1/2*": [36, 42, 47, 53, 61, 68, 72, 85, 94, 112, 127, 139, 161, 170, 193, 229, 261, 271, 272, 288, 396, 509, 517, 522], "ζ = 3/4*": [34, 45, 48, 57, 66, 70, 78, 80, 95, 117, 118, 143, 165, 195, 195, 205, 254, 275, 279, 284, 396, 518, 518, 523], "ζ = 1": [32, 43, 47, 56, 70, 72, 76, 95, 97, 113, 117, 146, 154, 181, 203, 214, 251, 279, 282, 283, 395, 517, 523, 525]}, "(0, ζ, 0)": {"ζ = 0": [0, 0, 0, 46, 55, 57, 60, 70, 99, 124, 133, 140, 170, 183, 196, 233, 244, 261, 284, 301, 392, 494, 505, 537], "ζ = 1/4*": [26, 27, 45, 47, 50, 62, 65, 68, 96, 120, 134, 138, 165, 187, 196, 225, 251, 258, 284, 299, 393, 497, 507, 534], "ζ = 1/2*": [35, 47, 48, 52, 60, 64, 78, 81, 88, 116, 127, 143, 161, 194, 199, 204, 252, 264, 283, 293, 395, 506, 512, 528], "ζ = 3/4*": [34, 47, 48, 54, 64, 69, 81, 90, 95, 114, 120, 146, 172, 173, 201, 209, 251, 275, 281, 287, 395, 514, 519, 525], "ζ = 1": [32, 43, 47, 56, 70, 72, 76, 95, 97, 113, 117, 146, 154, 181, 203, 214, 251, 279, 282, 283, 395, 517, 523, 525]}, "(0, 0, ζ)": {"ζ = 0": [0, 0, 0, 46, 56, 57, 60, 70, 91, 104, 124, 166, 170, 183, 196, 233, 244, 271, 284, 293, 392, 505, 512, 525], "ζ = 1/4*": [22, 25, 33, 46, 57, 60, 68, 69, 95, 106, 124, 152, 169, 189, 197, 217, 256, 270, 283, 293, 393, 507, 514, 523], "ζ = 1/2*": [36, 36, 41, 50, 59, 65, 69, 98, 100, 113, 122, 133, 168, 188, 198, 201, 261, 272, 282, 290, 394, 512, 519, 521], "ζ = 3/4*": [34, 42, 45, 53, 68, 70, 74, 97, 103, 115, 118, 138, 165, 176, 201, 209, 255, 279, 280, 286, 394, 515, 522, 523], "ζ = 1": [32, 43, 47, 56, 70, 72, 76, 95, 97, 113, 117, 146, 154, 181, 203, 214, 251, 279, 282, 283, 395, 517, 523, 525]}}, "density_of_states": {"bin_width_cm-1": 40, "percent_of_modes": [5, 24, 13, 10, 10, 5, 10, 6, 0, 4, 0, 0, 9, 4]}, "mean_frequency_cm-1": 197, "mean_frequency_by_element_cm-1": {"Ag": 72, "Sr": 87, "Si": 388, "S": 239}, "debye_temperature_of_the_mean_frequency_K": 378, "widest_gap_cm-1": 97, "branch_groups": [{"branches": 16, "range_cm-1": [0, 237], "kinetic_energy_percent": {"S": 40, "Ag": 36, "Sr": 19}}, {"branches": 4, "range_cm-1": [244, 301], "kinetic_energy_percent": {"S": 88}}, {"branches": 1, "range_cm-1": [392, 397], "kinetic_energy_percent": {"S": 100}}, {"branches": 3, "range_cm-1": [494, 537], "kinetic_energy_percent": {"Si": 63, "S": 37}}], "zero_point_energy_meV_per_atom": 36.6, "vibrational_free_energy_meV_per_atom": {"50 K": 35, "100 K": 30, "200 K": 8, "298 K": -24, "600 K": -163, "1000 K": -406}, "vibrational_entropy_J_per_K_mol_atoms": {"50 K": 6.2, "100 K": 14.5, "200 K": 26.8, "298 K": 35.4, "600 K": 51.9, "1000 K": 64.4}, "isochoric_heat_capacity_J_per_K_mol_atoms": {"50 K": 9.0, "100 K": 15.0, "200 K": 20.4, "298 K": 22.5, "600 K": 24.2, "1000 K": 24.7}, "isochoric_specific_heat_at_298_K_J_per_g_K": 0.391, "mean_on_site_force_constant_N_per_m": {"Ag": 51, "Sr": 45, "Si": 298, "S": 137}, "rms_displacement_along_one_axis_at_298_K_Å": {"Ag": 0.162, "Sr": 0.128, "Si": 0.096, "S": 0.112}, "rms_displacement_along_one_axis_at_0_K_Å": {"Ag": 0.054, "Sr": 0.05, "Si": 0.049, "S": 0.055}, "rms_displacement_by_axis_at_298_K_Å": {"Ag": {"a": 0.123, "b": 0.15, "c": 0.203}, "Sr": {"a": 0.144, "b": 0.133, "c": 0.106}, "Si": {"a": 0.091, "b": 0.097, "c": 0.098}, "S": {"a": 0.105, "b": 0.111, "c": 0.121}}}, "structure": {"cell": {"a": 6.747, "b": 6.841, "c": 7.626}, "sites": [["Ag", "4i", 0, 0, 0.2966], ["Sr", "2b", 0.5, 0, 0], ["Si", "2d", 0, 0.5, 0], ["S", "8k", 0.1827, 0.3164, 0.8422]], "relaxed_in": "r²SCAN", "starting_structure": "a calculated one, made by putting other elements into a structure from the Materials Project or the Crystallography Open Database and relaxing it with the learned potential PET-OMat"}, "ground_state": {"method": "r²SCAN", "program": "dft", "energy_above_hull_meV_per_atom": 0, "magnetic_order": "none"}, "notes_on_the_results": {"notes": ["For the interpolation, each force constant, apart from the dipoles' part, which is summed by Ewald's method, is shared among its pair's periodic images, with weights that fall as the seventh power of their distance, and the shares are then adjusted to meet Born and Huang's conditions of rotational invariance and zero stress. That leaves the modes at the superlattice's own wavevectors as they were calculated.", "The zone's boundary is listed only where a wave doubles the cell. The softest mode there has 100% of its kinetic energy on Ag, and moves the atoms mostly along c. Ag moves furthest.", "The dispersion's lines are in the reciprocal axes of the conventional cell, and run from Γ up to the wave that doubles the primitive cell. A point with * is interpolated, which is least sure for the lowest branches, and can make a real mode imaginary, or an imaginary one real. At ζ = 0 the longitudinal modes have their shift for that direction."]}, "run_times": {"this_property": ["r²SCAN single point, 15 runs (8 atoms, 128 k-points): 14 to 22 s each on 4 vCPUs (AMD EPYC), summing to 5.2 min.", "r²SCAN single point, 43 runs (16 atoms, 64 k-points): 10 to 15 s each on 16 vCPUs (AMD EPYC), summing to 9.0 min.", "r²SCAN DFPT permittivity and Born charges with their ground state (8 atoms, 96 k-points, further k-points of its own for the field's response): 23 s on 16 vCPUs (AMD EPYC).", "phonopy, phonon spectrum and thermal properties from given force constants (8 atoms): 4 s on 4 vCPUs (AMD EPYC).", "phonopy, phonon spectrum and thermal properties from given force constants (8 atoms): 16 s on 1 vCPU (Intel Xeon).", "phonopy, phonon density of states from given force constants (8 atoms): 7 s on 1 vCPU (Intel Xeon).", "phonopy, phonon dispersion from given force constants (8 atoms): 1 s on 1 vCPU (Intel Xeon).", "Together these used 2.9 vCPU-hours."]}}